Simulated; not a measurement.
{"formula": "WO3", "space_group": "Pbcn", "property": "point defect", "of": {"defect": "Sb on W's site"}, "method": {"name": "r²SCAN supercell at one k-point, searched from several starting structures in PBEsol, relaxed in VASP, given its energies by single points in our DFT code, corrected for its size, and set against HSE06's band edges", "program": "VASP 6.6.1 for the supercells' structures, with our DFT code for their energies, our DFT code for the band edges and the permittivity, our DFT code for the search for higher spins, and pydefect 0.10.1 for the correction", "known_error": "Twenty-four acceptors' levels were 0.26 eV from measured ones on average, and mostly too deep; formation energies were 0.5 eV off for Schottky and Frenkel pairs, nearly all in halides, and a like calculation of neutral oxygen vacancies was 0.8 eV off. All those tests but the oxygen vacancies' had VASP's energies for the supercells, and not our DFT code's. For those energies the cells weren't relaxed again in our DFT code, which would usually change the energies only slightly. A capture's relaxation and emission peak are more sensitive to that."}, "notes": ["Charges from +3 to −1 were calculated, in a supercell of 64 atoms whose images lie 10.5 Å apart. There, at one mean-value k-point, away from Γ, VASP relaxed 15 defect structures with PBEsol, and then, with r²SCAN, the best at each charge that the defect held. A relaxation stops, often at its first step in the second functional, once it is predicted to gain under 4 meV more in the first or 8 meV in the second, and that gain is counted. One that runs out of steps may have up to 50 meV left. The size correction (after Kumagai and Oba) uses a static permittivity of 11 to over 200 by axis.", "O₂ is taken as no richer than at 1000 K and 1 bar, and all else is at 0 K.", "The remaining notes are on the crystal's structure and ground state.", "A measured crystal that otherwise matches it is reported with a distortion to a lower symmetry, which the calculated one lacks.", "The gap in r²SCAN is typically 20 to 30% too narrow, by our tests."], "values": {"host_band_gap_eV": 2.88, "stable_charges": null, "transition_levels": [{"charges": "+2/+1", "above_valence_band_eV": null, "below_conduction_band_eV": null}, {"charges": "+1/-1", "above_valence_band_eV": null, "below_conduction_band_eV": null}], "formation_energy_with_fermi_level_at_valence_band_top_eV": {"+2": null, "+1": null, "0": 2.2, "-1": 3.03}, "formation_energy_with_fermi_level_in_mid_gap_eV": 1.59, "growth_for_these_energies": {"favours_the_defect": "most", "chemical_potentials_from_elements_at_0_K_eV": {"Sb": -2.3, "W": -5.95}, "in_equilibrium_with": ["O₂ gas at 1000 K and 1 bar", "solid SbO₂ from the Materials Project"]}, "unpaired_electrons": {"+2": null, "+1": 0, "-1": 0}, "capture_of_a_carrier": {"charge_before": 0, "captures": "electron", "zero_phonon_line_eV": 2.05, "relaxation_energy_eV": 1.19, "mean_phonon_energy_meV": 54, "huang_rhys_factor": 22.2, "classical_barrier_to_nonradiative_capture_eV": 0.15, "emission_peak_if_radiative_eV": 0.86, "emission_width_at_300_K_eV": 0.68}}, "structure": {"cell": {"a": 7.338, "b": 7.769, "c": 7.58}, "sites": [["W", "8d", 0.2482, 0.2181, 0.0279], ["O", "8d", 0.0004, 0.2206, 0.9655], ["O", "8d", 0.2144, 0.2424, 0.2594], ["O", "8d", 0.2181, 0.4948, 0.0122]], "relaxed_in": "r²SCAN", "starting_structure": "a calculated one from the Materials Project"}, "ground_state": {"method": "r²SCAN", "program": "our DFT code", "energy_above_hull_meV_per_atom": 0, "magnetic_order": "none"}, "notes_on_the_results": {"notes": ["Aligned by the mean electrostatic potential, HSE06's valence-band top lies 0.68 eV below r²SCAN's, and its conduction-band bottom 0.30 eV above r²SCAN's, whose gap is 1.90 eV with the supercell's settings. These values leave out spin–orbit coupling, which narrows the ground state's gap by 0.07 eV. Unless it is said below, a deep level stays put while those edges move, so its depth changes by that edge's shift.", "The formation energies and levels are from single points in our DFT code with r²SCAN, at the same k-point, on the structures that VASP relaxed: the perfect cell's and the defect's at charges of +3, +2, +1, 0 and −1. The elements' energies are our DFT code's too, as the chemical potentials are. The structures, the spins, the orbitals that decide which states count and the relaxation that follows a capture are VASP's. So are r²SCAN's own gap and band edges above.", "At a charge of +3 the hole has a wide orbital made of the band's own states, so that hole's energy is counted from the valence-band top, and moves with it from r²SCAN to HSE06.", "At a charge of −1, it has 6 O at 1.92 to 2.08 Å, where W had 6 O at 1.76 to 2.16 Å. At a charge of +2, with one unpaired electron and 92% of the atoms' spin on two O, it has 6 O at 1.88 to 2.17 Å, where W had 5 O at 1.76 to 2.08 Å, and lies 0.6 Å off the site, and one O atom has moved 1.3 Å off its site. At a charge of +3, with two unpaired electrons and 37% of the atoms' spin on two O, it has 6 O at 1.88 to 2.17 Å, where W had 5 O at 1.76 to 2.08 Å, and lies 0.6 Å off the site, and one O atom has moved 1.3 Å off its site.", "Where a closed shell's last filled and first empty orbitals lay close in energy and were at least partly localised, our DFT code relaxed it in r²SCAN both without spin and as a triplet. For the charge of +3, where they lay 0.03 eV apart, the triplet was then relaxed in VASP too, and there it lies 1.32 eV lower than the closed shell once the spread carriers have moved with the band edges (0.64 eV lower before), and so takes its place. No state with opposed spins and no net moment was sought.", "At a charge of 0 the defect can capture an electron from the conduction-band bottom, which frees 2.05 eV. The atoms then move, by 3.2 amu^½ Å in mass-weighted distance, and give 1.19 eV to phonons, so the emission peaks at 0.86 eV. Of that relaxation, 0.35 eV is the correction for the cell's size, mostly for the ions' polarisation beyond it. The motion and its forces are only those within the cell. By the forces that set off that motion, the phonons' mean energy is 54 meV, and so the Huang–Rhys factor is 22. That makes the band 0.60 eV wide at half its height in the cold, and 0.68 eV at 300 K. The two states' parabolas cross 0.15 eV up, which is the classical barrier to capture without light. Any error in HSE06's gap passes into these energies. This capture is at the level (0/−1), 0.83 eV above the valence-band top and 2.05 eV below the conduction-band bottom. That isn't among the levels above, since the state at a charge of 0 seems to miss being stable by 0.15 eV (which isn't settled) where it comes nearest. In that state, with one unpaired electron and 68% of the atoms' spin on one O, it has 6 O at 1.92 to 2.00 Å, where W had 6 O at 1.76 to 2.16 Å. Stiff modes rule the phonons' mean energy, so the Huang–Rhys factor is a lower bound. In our tests in GaN, this method's emission peaks were 0.15 to 0.9 eV too low.", "This method gives each carrier all of its band edge's move from r²SCAN to HSE06, or none of it, though a carrier may really take a part. Carriers in a wide orbital are given all of it, which raises the calculated state by 0.7 eV at a charge of +3, and may be too much. So the energy at a charge of +3 turns on that, and isn't settled. That leaves the list of stable charges and the level (+3/+2) unsettled.", "At a charge of +3 the last hole lies on the host, is repelled by the defect, and is bound by less than the valence-band top moves from r²SCAN to HSE06, so that charge isn't counted. The closed shell at a charge of +1 came out unstable beside a stable open one, from whose structure it wasn't started. So a lower form or spin of it may have been missed, and its energy and levels aren't settled. Whether a charge more positive than +2 is stable isn't known, since that turns on an energy that this method can't give.", "Its structure at a charge of +1 isn't described here, and may differ by bonds that are broken or made. Each charge's spin was chosen in PBEsol, unless a triplet was run as above, and at a k-point that splits degenerate levels, so a higher one may be the true one. Only the nearest neighbours are listed, so longer bonds may be left out. In such a compound of W, HSE06's gap may be too wide as well as too narrow, and the levels' depths err with it. The edges' error also passes into the formation energies of charged states, and of those with a shallow or localised carrier.", "With two or more holes, this defect may have a lower structure than the search found, since two O atoms can then bond, and not every pair was tried. So the values that this is likeliest to change aren't given, and the others are for the structures that were found."]}, "run_times": {"this_property": ["Our DFT code, HSE06 single point (32 atoms, 3×3×3 k-mesh): 70 s on 16 vCPUs (AMD EPYC).", "Our DFT code, r²SCAN single point with band energies (32 atoms, 54 k-points, bands at 4 k-points): 9 s on 16 vCPUs (AMD EPYC).", "Our DFT code, r²SCAN DFPT Γ-point phonons, permittivity and Born charges with their ground state (32 atoms, 36 k-points, further k-points of its own for the field's response): 3.5 min on 16 vCPUs (AMD EPYC).", "Our DFT code, r²SCAN DFPT Γ-point phonons with their ground state (32 atoms, 128 k-points): 3.9 min on 16 vCPUs (AMD EPYC).", "pydefect, finite-size charge corrections, 20 runs: 2 to 5 s each on 4 vCPUs, summing to 63 s.", "Our DFT code, r²SCAN relaxation of a supercell's atoms, to compare its spins, 2 runs (64 atoms, 1 k-point): 4.0 min (7 steps) and 6.6 min (spin-polarised, 6 steps) on 4 vCPUs (Intel Xeon).", "Our DFT code, r²SCAN single point, 6 runs (64 atoms, 1 k-point): from 14 s (charged cell) to 1.8 min (spin-polarised, charged cell) on 4 vCPUs (Intel Xeon), summing to 5.7 min.", "Its runs, timed or not, include those on the perfect crystal, and any on an element, but not those behind its hull of competing phases."]}}